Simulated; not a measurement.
{"formula": "BaSiTeO6", "space_group": "P312", "property": "relaxed structure and formation energy", "method": {"name": "r²SCAN", "program": "dft", "known_error": "On oxides and halides in our tests, it missed measured formation enthalpies by 0.07 eV per atom and volumes by 1% on average. Its competing phases and elements may have used one too. Put on one zero, their energies agreed within 0.13 meV per atom in nine of ten, but about one magnetic run in fifty ended in another state."}, "notes": ["A learned potential took the relaxation's first steps, and DFT finished it. No distortion of lower symmetry was looked for, except any that an order of spins or orbitals brings, so the crystal may be unstable against one.", "The values with spin–orbit coupling rest on a further run, with no atom moved. All the others leave it out.", "The hull is built from a list of measured and predicted phases of these elements, in the same method. Most of those were relaxed by a learned potential and then loosely by DFT, which in a few left the potential's cell as it was.", "Our list of phases has no other structure of this formula, so none was compared.", "The gap in r²SCAN is typically 20 to 30% too narrow, by our tests."], "structure": {"cell": {"a": 4.98, "c": 5.849}, "sites": [["Ba", "1a", 0, 0, 0], ["Si", "1d", "1/3", "2/3", 0.5], ["Te", "1f", "2/3", "1/3", 0.5], ["O", "6l", 0.0185, 0.3964, 0.6794]], "relaxed_in": "r²SCAN", "before_relaxation": {"source": "a calculated one, made by putting other elements into a structure from the Materials Project or the Crystallography Open Database and relaxing it with the learned potential PET-OMat", "space_group": "P312", "cell": {"a": 5.046, "c": 5.899}, "sites": [["Ba", "1a", 0, 0, 0], ["Si", "1d", "1/3", "2/3", 0.5], ["Te", "1f", "2/3", "1/3", 0.5], ["O", "6l", 0.0196, 0.3982, 0.6808]]}}, "values": {"formation_energy_eV_per_atom": -2.288, "energy_above_hull_meV_per_atom": 18, "cohesive_energy_eV_per_atom": 5.18, "band_gap_eV": 4.19, "gap_is_direct": false, "least_direct_gap_eV": 4.42, "density_g_per_cm3": 5.14, "volume_Å3_per_atom": 13.96, "magnetic_order": "none", "formation_energy_with_spin_orbit_eV_per_atom": -2.28, "band_gap_with_spin_orbit_eV": 4.19, "least_direct_gap_with_spin_orbit_eV": 4.41, "dimensions_of_bonding": 3, "is_polar": false, "nearest_neighbours_Å": {"Si–O": 1.81, "Te–O": 1.93, "Ba–O": 2.69}, "neighbours": {"Ba": "6 O at 2.69 Å [BaO₆ octahedron, angles 77 to 105°; 6 more O at 3.58 Å]", "Si": "6 O at 1.81 Å [SiO₆ octahedron, angles 82 to 100°]", "Te": "6 O at 1.93 Å [TeO₆ octahedron, angles 76 to 100°]", "O": "1 Si at 1.81 Å, 1 Te at 1.93 Å (Si–O–Te 101°) and 1 Ba at 2.69 Å"}, "lowest_mixture_of_other_formulas": [{"formula": "BaTeO4", "space_group": "Pbcn", "share_of_atoms": 0.667, "formation_energy_eV_per_atom": -1.948, "structure_is_from": "the Materials Project"}, {"formula": "SiO2", "space_group": "P3_221", "share_of_atoms": 0.333, "formation_energy_eV_per_atom": -3.021, "structure_is_from": "the Materials Project"}], "energy_above_that_mixture_meV_per_atom": 18}, "notes_on_the_results": {"notes": ["Through its 6 O, Ba shares corners with 6 Si and 6 Te. Through its 6 O, Si shares edges with 3 Te, and corners with 6 Ba. Through its 6 O, Te shares edges with 3 Si, and corners with 6 Ba.", "The formation energy is relative to bcc Ba, diamond Si, trigonal Te and O₂ molecules.", "No moments survive from a start with parallel spins.", "The band gap is indirect, from a point near k = (0.25, 0, 0) to Γ. The least direct gap lies at Γ. Here k is in the reciprocal axes of the conventional cell."]}, "run_times": {"relaxation_and_ground_state": ["The learned potential PET-MAD, first guess at the structure, which DFT may not use (9 atoms): 11 s on 4 vCPUs (AMD EPYC).", "r²SCAN single point, 3 runs (9 atoms): from 3 s (4×4×4 k-mesh) to 11 s (448 k-points) on 4 vCPUs, summing to 21 s.", "r²SCAN relaxation (9 atoms, 81 k-points, 6 steps): 7 s on 4 vCPUs (Intel Xeon 6975P-C).", "r²SCAN single point with band energies, 2 runs (9 atoms, 81 k-points): 7 s (bands at 15 k-points) and 15 s (bands at 88 k-points) on 4 vCPUs (Intel Xeon 6975P-C).", "r²SCAN+SOC single point with band energies (9 atoms, 4×4×4 k-mesh, bands at 11 k-points): 21 s on 4 vCPUs (Intel Xeon Platinum 8488C).", "Together these used 5.5 vCPU-minutes."]}}